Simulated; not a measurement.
{"material": "amorphous SiO₂/largely crystalline HfO₂ with an oxide layer of 50% Sc and 50% Y", "family": "dipole layers between amorphous silica and largely crystalline hafnia", "design": {"dopant": "Y", "codopant": "Sc", "share": 50}, "added_cations_1e14_per_cm2": {"Sc": 3.63, "Y": 3.63}, "method": "Learned potentials made this structure. NEP89 quenched the two films, and PET-MAD relaxed them, and then, with every mass set to 25 u, melted the middle of the stack at 5000 K, held it at 3200 K for 4.5 ps, cooled it to 1400 K in 9 ps and then to 100 K, and relaxed it. r²SCAN at 500 eV (PAW, Γ point, dipole correction) then relaxed it for up to 12 steps, towards 0.12 eV/Å. Atoms tagged 0 stayed where the potentials put them, and those tagged 2 moved as one body. The undoped stacks' and crystalline oxides' values were calculated beforehand in the DFT code, with the same PAW files. A threshold shift is the vacuum step of a blank, which is the same stack with a layer of HfO₂, less this stack's.", "check_against_measurements": "This method missed its check: for six elements, differences between mean shifts were 0.32 V off, where 0.25 was allowed and predicting no change gives 0.44. That supports a large change's direction, and not its size. The other quantities are unchecked. Measured with Sc alone, in other stacks: −0.05 V for a whole film of its oxide, with fixed charge taken out (Adachi et al., ECS Transactions 11(4), 157, 2007). Measured with Y alone, in other stacks: −0.14 V for 0.1 nm of its oxide, and −0.22 V for 0.7 nm (Zheng et al., IEEE Transactions on Electron Devices, 2022).", "limits": "There is no silicon channel, gate metal or fixed charge, and the layer was put at the interface by hand. The potentials have no explicit long-range electrostatics. PET-MAD's energies favour large dipoles more than r²SCAN's do, so it probably exaggerates differences between layers. The slab's free faces can set its gap. The melt's height is fixed by an assumed volume for each oxide, which the added thickness mostly repeats.", "note": "This is one small glass. Its step scatters from glass to glass by 0.6 to 1.2 V, depending on the layer, so only the mean of many is a prediction. A state's shares are as the DFT code divides it among the atoms, and another division would give other shares.", "zero_of_the_shifts": "The blank only adds HfO₂ to HfO₂, which should shift nothing, yet its vacuum step lies 0.26 ± 0.05 V from that of the stack with no layer, for an unknown cause. So the zero of these shifts is unsure by about that much, and those from the blank were mostly more negative than the measured ones.", "threshold_shift_of_all_cells_V": {"mean": -0.287, "standard_error": 0.081, "cells": 128, "mean_from_the_stack_with_no_layer": -0.023}, "r2SCAN": {"vacuum_step_hafnia_less_silica_eV": -1.04, "slab_gap_eV": 4.267, "highest_filled_state_shares": {"O": 0.95, "Si": 0.02, "Hf": 0.0, "Y": 0.02, "Sc": 0.0}, "lowest_empty_state_shares": {"O": 0.4, "Si": 0.0, "Hf": 0.6, "Y": 0.0, "Sc": 0.0}, "threshold_shift_V": -0.815, "largest_force_left_eV_per_angstrom": 0.09, "dopants": {"Sc": {"effective_coordination_number": 5.17, "oxygen_bond_angstrom": 2.106, "share_of_its_oxygens_on_Si": 0.33, "share_of_its_oxygens_on_Hf": 0.67}, "Y": {"effective_coordination_number": 4.58, "oxygen_bond_angstrom": 2.223, "share_of_its_oxygens_on_Si": 0.63, "share_of_its_oxygens_on_Hf": 0.42}}, "Si_O_Si_bridges": 41, "oxygens_on_one_Si": 14, "O_O_bonds": 0}, "structure_from_the_learned_potentials": {"cell_angstrom": [10.5, 10.5, 29.0], "elements": "O O O O O O O O O O Si O O Si O Si O Si Si Si O O Si O Si Si O O O O O O O O O Si Si Si Si O O O O Si Si Si Si O O O O O O Si O Si Si Si O Si Si O O O Si O O O O O O O Hf O O Hf O O O Hf Hf O Hf O Hf Hf Hf Hf O Hf O O Hf O O O Hf Hf Hf O O O O O O O O O O O O Hf Hf O Hf Hf O O O Hf O O Hf O O O O O Hf O O O O O O Hf O O Hf O O O O Hf O O O O O Y Y O O Sc Y O O Sc O Y O Sc O Sc", "tags": "00000010100110011001011100111000000101111111001101010010101110101011111111121122221111221121212211222221111222121122121111112121212212212211222211111111111111111111", "positions_angstrom": [[5.554, 1.892, 6.25], [6.562, 4.452, 5.742], [10.26, 9.547, 7.687], [0.335, 1.472, 8.806], [4.855, 10.169, 7.614], [3.696, 0.195, 5.274], [8.444, 2.663, 12.288], [0.95, 10.071, 5.36], [1.867, 5.31, 12.162], [6.982, 8.707, 7.715], [5.445, 3.518, 6.544], [6.486, 6.909, 12.66], [4.343, 8.275, 13.616], [2.313, 3.588, 6.178], [0.058, 5.784, 7.953], [4.701, 6.616, 9.835], [2.409, 7.247, 14.795], [0.138, 5.9, 6.338], [1.889, 1.726, 8.41], [5.362, 8.068, 12.413], [4.656, 7.613, 8.519], [1.056, 7.217, 10.12], [6.5, 9.962, 16.041], [7.69, 3.699, 9.895], [2.177, 0.62, 5.734], [10.296, 10.442, 9.016], [6.119, 5.054, 14.544], [2.608, 9.814, 14.693], [8.872, 0.059, 9.711], [8.821, 9.131, 5.657], [3.919, 3.954, 6.086], [5.776, 3.847, 8.134], [0.394, 7.495, 5.988], [2.238, 0.575, 7.342], [6.264, 9.827, 5.474], [5.66, 0.216, 11.174], [7.304, 8.705, 6.102], [2.985, 1.677, 11.33], [10.312, 6.269, 9.54], [0.394, 3.326, 12.781], [0.74, 9.793, 10.257], [6.124, 5.844, 9.851], [4.622, 7.717, 11.026], [3.276, 4.846, 11.563], [7.601, 5.665, 6.184], [6.919, 4.729, 8.938], [0.847, 8.42, 11.193], [6.129, 9.5, 12.21], [7.612, 5.646, 7.806], [3.546, 5.514, 10.079], [9.173, 5.46, 5.737], [2.044, 8.532, 12.298], [2.057, 3.175, 7.725], [10.387, 9.056, 6.144], [1.761, 1.287, 12.266], [5.102, 0.3, 6.13], [5.883, 5.368, 13.024], [5.566, 8.991, 8.48], [10.272, 5.018, 10.64], [2.728, 8.497, 13.753], [7.256, 3.01, 11.327], [7.103, 7.134, 5.647], [4.316, 5.503, 12.616], [1.957, 2.213, 5.311], [0.285, 4.837, 12.204], [1.336, 4.87, 5.828], [5.991, 9.757, 9.847], [6.362, 4.119, 12.101], [3.438, 3.239, 11.533], [8.999, 7.174, 9.668], [2.77, 1.584, 9.721], [9.998, 8.298, 12.096], [3.853, 0.994, 15.771], [10.233, 9.538, 17.888], [8.426, 7.114, 20.047], [1.377, 7.212, 22.194], [10.153, 1.678, 17.899], [5.159, 4.78, 18.952], [8.376, 5.846, 23.67], [10.127, 4.547, 23.299], [4.879, 1.963, 22.197], [4.879, 5.843, 23.666], [9.912, 5.656, 19.584], [8.546, 1.743, 20.04], [10.229, 0.482, 19.554], [8.421, 8.436, 18.273], [6.625, 9.796, 23.296], [6.63, 4.55, 23.297], [6.068, 0.874, 15.353], [6.617, 0.425, 19.527], [6.625, 8.323, 21.904], [8.091, 4.649, 19.388], [1.376, 1.961, 22.198], [10.422, 4.158, 18.437], [1.376, 8.652, 23.719], [8.375, 0.594, 23.673], [3.291, 5.723, 19.505], [8.58, 2.99, 18.254], [10.125, 9.797, 23.297], [3.128, 3.073, 21.912], [10.127, 3.073, 21.911], [8.374, 8.653, 23.716], [4.88, 3.403, 23.723], [2.282, 9.254, 17.167], [10.425, 8.313, 15.277], [2.868, 6.864, 17.88], [4.816, 6.974, 20.116], [4.873, 0.594, 23.669], [10.127, 8.323, 21.907], [3.127, 8.324, 21.907], [3.346, 1.304, 17.914], [8.376, 7.211, 22.192], [4.648, 2.916, 18.393], [8.492, 10.248, 12.388], [4.876, 7.212, 22.192], [3.128, 4.547, 23.299], [1.395, 1.597, 20.053], [1.378, 5.842, 23.667], [4.939, 9.842, 19.438], [6.581, 6.089, 19.516], [1.354, 6.637, 19.988], [10.05, 6.974, 18.009], [1.23, 8.143, 18.461], [7.195, 10.028, 17.54], [8.378, 3.404, 23.723], [2.784, 3.948, 18.681], [10.124, 5.794, 21.711], [4.959, 9.426, 16.262], [8.377, 1.96, 22.199], [4.748, 1.786, 20.124], [1.376, 3.401, 23.726], [3.119, 0.545, 21.712], [1.296, 4.078, 15.729], [3.127, 5.796, 21.712], [10.122, 0.545, 21.714], [3.194, 0.274, 19.651], [4.876, 8.651, 23.72], [6.624, 0.545, 21.712], [9.15, 9.196, 13.923], [8.343, 9.737, 19.76], [1.374, 0.593, 23.671], [6.628, 5.795, 21.709], [6.63, 3.074, 21.91], [3.125, 9.798, 23.297], [4.721, 2.849, 16.434], [10.214, 0.325, 14.288], [4.15, 0.546, 11.547], [1.496, 9.53, 19.83], [6.6, 2.113, 18.367], [10.02, 1.272, 12.085], [6.527, 3.07, 15.201], [1.748, 1.472, 15.94], [6.426, 1.611, 11.03], [1.333, 2.979, 17.471], [8.165, 8.818, 10.724], [7.544, 9.116, 15.143], [3.632, 2.104, 14.214], [1.742, 2.629, 14.23], [8.141, 3.454, 16.44], [0.523, 6.106, 15.192], [6.881, 7.219, 17.95], [3.585, 8.027, 16.363], [10.12, 5.758, 13.351], [0.791, 10.141, 15.917]]}, "structure_after_r2SCAN": {"cell_angstrom": [10.5, 10.5, 29.0], "elements": "O O O O O O O O O O Si O O Si O Si O Si Si Si O O Si O Si Si O O O O O O O O O Si Si Si Si O O O O Si Si Si Si O O O O O O Si O Si Si Si O Si Si O O O Si O O O O O O O Hf O O Hf O O O Hf Hf O Hf O Hf Hf Hf Hf O Hf O O Hf O O O Hf Hf Hf O O O O O O O O O O O O Hf Hf O Hf Hf O O O Hf O O Hf O O O O O Hf O O O O O O Hf O O Hf O O O O Hf O O O O O Y Y O O Sc Y O O Sc O Y O Sc O Sc", "tags": "00000010100110011001011100111000000101111111001101010010101110101011111111121122221111221121212211222221111222121122121111112121212212212211222211111111111111111111", "positions_angstrom": [[5.554, 1.892, 6.25], [6.562, 4.452, 5.742], [10.26, 9.547, 7.687], [0.335, 1.472, 8.806], [4.855, 10.169, 7.614], [3.696, 0.195, 5.274], [8.323, 2.66, 12.434], [0.95, 10.071, 5.36], [1.901, 5.335, 12.168], [6.982, 8.707, 7.715], [5.445, 3.518, 6.544], [6.566, 6.858, 12.567], [4.435, 8.141, 13.595], [2.313, 3.588, 6.178], [0.058, 5.784, 7.953], [4.729, 6.627, 9.829], [2.472, 7.184, 14.658], [0.138, 5.9, 6.338], [1.889, 1.726, 8.41], [5.473, 8.043, 12.388], [4.656, 7.613, 8.519], [1.128, 7.204, 9.976], [6.874, 9.955, 15.63], [7.721, 3.689, 9.889], [2.177, 0.62, 5.734], [10.296, 10.442, 9.016], [6.384, 4.988, 14.43], [2.75, 9.728, 14.469], [8.863, 0.063, 9.674], [8.821, 9.131, 5.657], [3.919, 3.954, 6.086], [5.776, 3.847, 8.134], [0.394, 7.495, 5.988], [2.238, 0.575, 7.342], [6.264, 9.827, 5.474], [5.703, 0.19, 11.151], [7.304, 8.705, 6.102], [3.043, 1.671, 11.283], [10.334, 6.277, 9.514], [0.409, 3.347, 12.714], [0.768, 9.779, 10.205], [6.146, 5.849, 9.846], [4.696, 7.729, 11.016], [3.307, 4.868, 11.563], [7.601, 5.665, 6.184], [6.919, 4.729, 8.938], [0.939, 8.381, 11.065], [6.179, 9.506, 12.212], [7.612, 5.646, 7.806], [3.573, 5.537, 10.089], [9.173, 5.46, 5.737], [2.188, 8.458, 12.108], [2.057, 3.175, 7.725], [10.387, 9.056, 6.144], [1.8, 1.291, 12.198], [5.102, 0.3, 6.13], [5.943, 5.339, 12.969], [5.566, 8.991, 8.48], [10.285, 5.075, 10.662], [2.783, 8.381, 13.59], [7.246, 2.986, 11.303], [7.103, 7.134, 5.647], [4.352, 5.479, 12.646], [1.957, 2.213, 5.311], [0.31, 4.887, 12.222], [1.336, 4.87, 5.828], [6.033, 9.73, 9.839], [6.29, 4.085, 11.986], [3.403, 3.262, 11.484], [9.033, 7.193, 9.627], [2.815, 1.58, 9.681], [10.129, 8.187, 11.999], [4.3, 1.088, 15.389], [10.731, 9.485, 17.618], [8.968, 7.098, 19.585], [1.908, 7.194, 21.739], [10.639, 1.556, 17.414], [5.695, 4.793, 18.463], [8.908, 5.828, 23.215], [10.658, 4.528, 22.844], [5.41, 1.944, 21.742], [5.41, 5.825, 23.211], [10.427, 5.603, 19.159], [9.075, 1.727, 19.6], [10.711, 0.45, 19.156], [8.914, 8.408, 17.81], [7.156, 9.777, 22.841], [7.161, 4.532, 22.842], [6.632, 0.866, 14.881], [7.105, 0.412, 19.072], [7.157, 8.305, 21.449], [8.609, 4.625, 18.907], [1.907, 1.943, 21.743], [10.95, 4.051, 18.107], [1.907, 8.634, 23.264], [8.906, 0.575, 23.218], [3.835, 5.736, 19.056], [9.106, 2.951, 17.79], [10.656, 9.779, 22.842], [3.659, 3.054, 21.458], [10.658, 3.055, 21.456], [8.905, 8.634, 23.261], [5.412, 3.385, 23.268], [2.785, 9.4, 16.969], [10.634, 8.361, 15.231], [3.382, 6.928, 17.483], [5.366, 6.965, 19.667], [5.405, 0.575, 23.214], [10.658, 8.304, 21.452], [3.658, 8.306, 21.452], [3.789, 1.416, 17.502], [8.908, 7.193, 21.737], [5.202, 2.932, 17.927], [8.644, 10.193, 12.322], [5.407, 7.193, 21.737], [3.659, 4.528, 22.844], [1.891, 1.606, 19.557], [1.909, 5.824, 23.212], [5.425, 9.841, 18.976], [7.113, 6.066, 19.052], [1.874, 6.607, 19.57], [10.601, 6.872, 17.55], [1.749, 8.142, 18.128], [7.658, 9.998, 17.088], [8.909, 3.386, 23.268], [3.341, 3.969, 18.271], [10.655, 5.776, 21.256], [5.29, 9.606, 15.885], [8.908, 1.942, 21.744], [5.28, 1.779, 19.655], [1.907, 3.382, 23.271], [3.65, 0.527, 21.257], [1.71, 4.083, 15.489], [3.658, 5.778, 21.258], [10.654, 0.526, 21.258], [3.679, 0.259, 19.174], [5.408, 8.633, 23.265], [7.155, 0.527, 21.258], [9.427, 9.074, 13.785], [8.79, 9.707, 19.311], [1.905, 0.574, 23.216], [7.16, 5.777, 21.254], [7.161, 3.056, 21.454], [3.656, 9.78, 22.842], [5.29, 2.782, 15.972], [10.363, 0.303, 14.179], [4.19, 0.523, 11.463], [2.006, 9.498, 19.528], [7.149, 2.102, 17.906], [10.063, 1.312, 12.14], [7.215, 3.015, 14.661], [2.186, 1.505, 15.584], [6.49, 1.57, 10.977], [1.89, 2.886, 17.2], [8.207, 8.817, 10.693], [7.709, 8.868, 14.779], [3.944, 2.084, 13.794], [2.07, 2.735, 13.967], [8.777, 3.481, 15.969], [0.669, 6.024, 15.263], [7.429, 7.16, 17.471], [3.94, 8.147, 15.954], [10.163, 5.764, 13.409], [1.082, 10.264, 15.731]]}, "run_times": ["melt and quench of 2 cells with the learned potential PET-MAD, 64 runs (164 atoms): 2,066 to 5,312 s each on 4 vCPUs (AMD EPYC, Intel Xeon).", "r²SCAN relaxation, 128 runs (164 atoms): 88 to 698 s each on 16 vCPUs (AMD EPYC, Intel Xeon).", "HSE06 single point, 4 runs (164 atoms): 453 to 908 s each on 16 vCPUs (AMD EPYC, Intel Xeon)."]}